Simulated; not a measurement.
{"formula": "Hf4PdC3", "space_group": "R-3m", "property": "optical response and colour of a metal", "method": {"name": "r²SCAN", "program": "dft", "known_error": "In our tests on 21 metals, its reflectance near 633 nm missed the measured one by 4 percentage points in the median, but by 19 to 28 in copper, TiN and AuAl₂, and in an earlier test by 38 in VN."}, "notes": ["The spectrum is that of independent particles, without local fields or spin–orbit coupling. The free electrons' damping isn't calculated, but taken as 0.1 eV. The transitions between bands are smeared by 0.1 eV, and their lifetimes, which would smooth peaks and dips, are left out.", "A reflectance is a flat surface's at normal incidence, and the colour is that of its mirror reflection in daylight. They and ε are means over polarisations. The film is free-standing and has that mean ε, and the sunlight is AM1.5G. The sphere is far smaller than the wavelength, and a value for a range is a mean over photon energy. The dip is the lowest clear local minimum from 390 to 750 nm, and its place is only rough.", "The lowest plasmon is taken as the first energy at which ε₁ rises through zero with an ε₂ under 2, or under 5 if that zero is sharp. The strongest peak of energy loss can lie far higher. Over 8 eV ε₁ often grazes zero, so the plasmon can be many eV wide, and another zero could have counted. Its energy hasn't been tested against measurement."], "structure": {"cell": {"a": 3.277, "c": 36.449}, "sites": [["Hf", "6c", 0, 0, 0.1311], ["Hf", "6c", 0, 0, 0.3922], ["Pd", "3a", 0, 0, 0], ["C", "3b", 0, 0, 0.5], ["C", "6c", 0, 0, 0.2416]], "relaxed_in": "r²SCAN", "starting_structure": "a calculated one, made by putting other elements into a structure from the Materials Project or the Crystallography Open Database and relaxing it with the learned potential PET-OMat"}, "values": {"unscreened_plasma_energy_of_free_electrons_eV": 3.18, "least_unscreened_plasma_energy_over_polarisations_eV": 2.65, "polarisation_of_plasmon_and_onset": "across c", "lowest_plasmon_eV": 17.9, "interband_onset_eV": null, "reflectance_percent": {"450 nm": 43, "550 nm": 46, "633 nm": 51, "650 nm": 52}, "permittivity_at_633_nm": {"ε1": 0.01, "ε2": 18}, "dip_in_reflectance": {"wavelength_nm": 390, "reflectance_percent": 36}, "interband_ε2": {"0.5 eV": 55, "0.75 eV": 41, "1 eV": 32, "1.25 eV": 25, "1.5 eV": 17, "2 eV": 17, "3 eV": 9.6, "5 eV": 8.2}, "colour_CIELAB": {"L*": 74, "a*": 1, "b*": 4, "C*": 5}, "sunlight_absorbed_by_an_opaque_piece_percent": 47, "daylight_through_a_10_nm_film_percent": 31, "width_of_hyperbolic_range_eV": 0.0, "absorption_of_a_small_sphere_in_water_um2_per_um3": {"400 to 700 nm": 18, "700 to 1350 nm": 6.1}, "mean_interband_ε2_from_800_to_2500_nm": 33}, "ground_state": {"method": "r²SCAN", "program": "dft", "energy_above_hull_meV_per_atom": 57, "magnetic_order": "none"}, "notes_on_the_results": {"notes": ["The free electrons' plasma energy is 3.18 eV (3.4 across c and 2.6 along c). The plasmon is given for light polarised across c, where the crystal conducts best. That polarisation's ε₁ first rises through zero at 2.01 eV, but with an ε₂ of 12 that is too damped to count as a plasmon. The lowest zero that is sharp, or has little loss, is the plasmon at 17.90 eV.", "For light polarised across c, the ε₂ of the transitions between bands is already over 1 at 0.3 eV, the lowest energy that is looked at, so no onset is given. A clear window, in which it stays under 1 just above the plasmon, is looked for only where the plasmon lies under 5 eV.", "At 633 nm, by axis, ε is −0.63 + 12i across c and 1.3 + 30i along c. Depending on the polarisation, it reflects 47% across c and 59% along c, a contrast of 12 points.", "The absorption of a small sphere of it in water has no strong, clear peak between 0.5 and 5 eV, but rises to 47 μm² per μm³ by 5 eV. The sphere's plasmon needs ε₁ near −3.5 and a small ε₂.", "From 0.58 eV to 1.98 eV, ε₁ is negative for one polarisation and positive for another, and that is the widest of several such stretches. But to count as hyperbolic it has to be larger in size than ε₂ in both, and no such range is 0.05 eV wide. Within that stretch it comes nearest at 1.36 eV, where ε is −9.9 + 22i across c and 11 + 16i along c."]}, "run_times": {"this_property": ["r²SCAN single point with independent-particle optics (8 atoms, 675 k-points, 129 bands, k·p interpolation between the k-points): 89 s on 4 vCPUs (AMD EPYC)."]}}